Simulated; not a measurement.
{"formula": "MgS", "space_group": "R3m", "property": "Seebeck coefficient against doping and temperature", "of": {"carriers": "electrons"}, "method": {"name": "Boltzmann equation at a constant relaxation time, on r²SCAN's bands with spin–orbit coupling", "program": "The DFT code and BoltzTraP2 26.3.1", "known_error": "In our only tests with gaps over 1 eV in r²SCAN, on three oxides and TiCoSb, whose gaps reach 2.2 eV, it fell short of all 14 measured coefficients, typically by a third. Our checks add no k-points between the lines that a note describes, so a value can occasionally be off by several times what they show, above all where many bands cross near an edge, as in a supercell."}, "notes": ["Each mass is that of one parabolic band with as many electrons and the same conductivity or Seebeck coefficient.", "The values without an axis are for grains of all orientations side by side.", "While one sign of carrier conducts, the coefficient depends on how the relaxation time changes with energy, and not on its length. The second set of values has scattering in proportion to the density of states, which in doped crystals missed measurements by more, nearly always falling short, and sometimes had the wrong sign.", "Doping only moves the Fermi level in the static crystal's bands, which is crude at 10²¹ per cm³. Phonon drag and polarons are left out, and whether the crystal can be so doped or so heated isn't calculated.", "The remaining notes are on the crystal's structure and ground state.", "The gap in r²SCAN is typically 20 to 30% too narrow, by our tests."], "caution": "Some of these results are doubtful; see the notes after them.", "structure": {"cell": {"a": 4.015, "c": 39.012}, "sites": [["Mg", "3a", 0, 0, 0], ["Mg", "3a", 0, 0, 0.1662], ["Mg", "3a", 0, 0, 0.4164], ["Mg", "3a", 0, 0, 0.5831], ["S", "3a", 0, 0, 0.1033], ["S", "3a", 0, 0, 0.3536], ["S", "3a", 0, 0, 0.5201], ["S", "3a", 0, 0, 0.937]], "relaxed_in": "r²SCAN", "starting_structure": "a calculated one from the Alexandria database"}, "values": {"net_doping_per_cm3": [1e+18, 1e+19, 1e+20, 1e+21], "seebeck_coefficient_microvolt_per_K": {"300 K": [-330, -149, -40, null], "600 K": [-421, -230, -86, null], "900 K": [-485, -291, -139, null]}, "seebeck_coefficient_with_scattering_by_density_of_states_microvolt_per_K": {"300 K": [-285, -112, -21, null], "600 K": [-371, -182, -38, null], "900 K": [-421, -228, -59, null]}, "seebeck_coefficient_by_axis_microvolt_per_K": {"a": {"300 K": [-330, -149, -41, null], "600 K": [-421, -230, -89, null], "900 K": [-488, -295, -147, null]}, "c": {"300 K": [-330, -149, -40, null], "600 K": [-420, -229, -81, null], "900 K": [-478, -284, -121, null]}}, "conductivity_over_relaxation_time_1e18_per_ohm_m_s": {"300 K": [0.099, 0.97, 8.7, null], "600 K": [0.095, 0.94, 8.5, null], "900 K": [0.089, 0.88, 7.9, null]}, "conductivity_over_relaxation_time_by_axis_1e18_per_ohm_m_s": {"a": {"300 K": [0.098, 0.97, 8.7, null], "600 K": [0.094, 0.93, 8.5, null], "900 K": [0.09, 0.89, 8.1, null]}, "c": {"300 K": [0.099, 0.98, 8.8, null], "600 K": [0.095, 0.94, 8.4, null], "900 K": [0.089, 0.87, 7.5, null]}}, "fermi_level_above_the_conduction_band_bottom_eV": {"300 K": [-0.03, 0.05, 0.26, null], "600 K": [-0.12, 0.01, 0.25, null], "900 K": [-0.24, -0.05, 0.21, null]}, "conductivity_mass_in_electron_masses": {"300 K": [0.29, 0.29, 0.32, null], "600 K": [0.3, 0.3, 0.33, null], "900 K": [0.32, 0.32, 0.36, null]}, "seebeck_mass_in_electron_masses": {"300 K": [0.28, 0.28, 0.29, null], "600 K": [0.28, 0.29, 0.33, null], "900 K": [0.31, 0.32, 0.39, null]}, "highest_power_factor_over_relaxation_time_1e10_W_per_m_K2_s": {"300 K": null, "600 K": null, "900 K": 33}, "doping_at_that_power_factor_per_cm3": {"300 K": null, "600 K": null, "900 K": 6e+20}, "seebeck_coefficient_at_that_power_factor_microvolt_per_K": {"300 K": null, "600 K": null, "900 K": -99}, "with_a_coefficient_of_at_least_100_microvolt_per_K": {"highest_power_factor_over_relaxation_time_1e10_W_per_m_K2_s": {"300 K": 2.2, "600 K": null, "900 K": null}, "doping_at_that_power_factor_per_cm3": {"300 K": 1e+19, "600 K": null, "900 K": null}, "seebeck_coefficient_at_that_power_factor_microvolt_per_K": {"300 K": -134, "600 K": null, "900 K": null}}, "gap_of_these_bands_eV": 4.13}, "ground_state": {"method": "r²SCAN", "program": "dft", "energy_above_hull_meV_per_atom": 27, "magnetic_order": "none"}, "notes_on_the_results": {"notes": ["The bands have a gap of 4.13 eV, against a gap of 4.14 eV without spin–orbit coupling.", "The sums count the calculated bands' states within 1.2 eV of the band edges, with BoltzTraP2's limit on the Fermi function's argument (fd._FD_XMAX) set to 60. For the second set, our script finds the mean squared velocity at each energy in bins of 0.005 meV, on up to eight randomly shifted k-meshes.", "BoltzTraP2 interpolated the bands from 871 k-points that symmetry leaves distinct, and misses further points near the edges by about 1 meV. The crystal's lattice planes lie up to 13.0 Å apart, so each k-point near a band edge was put on a line of 16 across the zone, at right angles to those planes. As a check, the sums were repeated with lines of half as many, and with a Fourier series that is smoother from one line to the next, each time with other random shifts. That changes the given tables of Seebeck coefficients and conductivities by 4% or less, with a coefficient's size taken as at least 86 μV/K and at most 500. Any that it changes by over 5%, or doesn't give, is null, as is an axis's coefficient wherever its conductivity is. So is any mass or power factor that rests on one, or itself changes by over 10%, or whose best doping isn't settled.", "A null Seebeck coefficient at one doping is where the Fermi level would lie over 0.5 eV beyond the gap, which wasn't calculated.", "The highest power factor is sought among the dopings of 10¹⁷ to 10²¹ per cm³ that give the coefficient the carriers' own sign, and leave the Fermi level within 0.5 eV of the gap. At 900 K it is still rising at one of those limits. At 900 K its coefficient is under 100 μV/K in size, so the carriers' own conduction of heat would leave a poor thermoelectric.", "The remaining notes are on the crystal's structure and ground state.", "The crystal lies 27 meV per atom above another structure of this formula, a measured one (COD 9008672) in space group Fm-3m."]}, "run_times": {"this_property": ["r²SCAN+SOC single point with band energies, 3 runs (8 atoms, 64 k-points): from 8 s (bands at 18 k-points) to 22 s (bands at 70 k-points) on 16 vCPUs (Intel Xeon), summing to 41 s.", "r²SCAN+SOC single point with band energies, 4 runs (8 atoms, 64 k-points): from 74 s to 6.0 min (both of those: bands at 197 k-points) on 4 vCPUs (Intel Xeon), summing to 13 min.", "BoltzTraP2, band interpolation and Boltzmann transport, 3 runs (8 atoms, 24 bands): from 34 s (443 irreducible k-points) to 48 s (871 irreducible k-points) on 4 vCPUs (AMD EPYC), summing to 2.1 min.", "Together these used 72 vCPU-minutes."]}}